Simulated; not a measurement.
{"formula": "Sc3Cu2Ag", "space_group": "P4/mmm", "property": "electric field gradients and quadrupole couplings", "method": {"name": "r²SCAN", "program": "dft", "known_error": "In our tests on 74 crystals, 83 quadrupole couplings of various elements lay typically 10% from the measured ones, and within 25% four times in five, though small ones can be far off."}, "notes": ["The gradients are for atoms at rest. Vzz is the tensor's principal value of largest size. A coupling is the size of eQVzz/h, for the isotope's tabulated quadrupole moment Q (Stone, IAEA, INDC(NDS)-0833, 2021). A site's number counts its element's sites in the structure's order."], "caution": "Some of these results are doubtful; see the notes after them.", "structure": {"cell": {"a": 3.272, "c": 10.046}, "sites": [["Sc", "1a", 0, 0, 0], ["Sc", "2g", 0, 0, 0.3174], ["Cu", "2h", 0.5, 0.5, 0.1599], ["Ag", "1d", 0.5, 0.5, 0.5]], "relaxed_in": "r²SCAN", "starting_structure": "a calculated one from the Alexandria database"}, "values": {"sites": {"Sc1": {"Vzz_1e21_V_per_m2": 0.24, "asymmetry": 0.0, "isotope": "45Sc", "quadrupole_coupling_size_MHz": 1.26, "highest_NQR_line_MHz": 0.271}, "Sc2": {"Vzz_1e21_V_per_m2": -0.04, "asymmetry": 0.0, "isotope": "45Sc", "quadrupole_coupling_size_MHz": 0.237, "highest_NQR_line_MHz": 0.051}, "Cu": {"Vzz_1e21_V_per_m2": 0.35, "asymmetry": 0.0, "Vzz_axis": "along c", "isotope": "63Cu", "quadrupole_coupling_size_MHz": 1.85, "highest_NQR_line_MHz": 0.923}, "Ag": {"Vzz_1e21_V_per_m2": -2.04, "asymmetry": 0.0}}}, "ground_state": {"method": "r²SCAN", "program": "dft", "energy_above_hull_meV_per_atom": 2, "magnetic_order": "none"}, "notes_on_the_results": {"notes": ["At Cu, a coarser mesh of k-points changes the gradient by 6%.", "By Löwdin's projections, Cu's d orbitals hold 9.68 electrons, and dxy + dx²−y² − (dxz + dyz)/2 − dz² is 0.00, with z along the axis of Vzz. These counts move charge from anions to cations, so they compare only between sites with like neighbours, and to about 0.03 electron. A positive imbalance makes Vzz more positive, but uneven p orbitals, which aren't counted, often outweigh it.", "At Sc1, Sc2 and Ag, a coarser mesh of k-points may change the gradient by up to a quarter, or by 0.04 × 10²¹ V/m² where it is small."]}, "run_times": {"this_property": ["r²SCAN single point with electric field gradients (6 atoms, 3,600 k-points): 11 s on 16 vCPUs (AMD EPYC).", "r²SCAN single point with electric field gradients (6 atoms, 1,800 k-points): 22 s on 4 vCPUs (AMD EPYC).", "r²SCAN single point (6 atoms, 864 k-points): 14 s on 4 vCPUs (AMD EPYC).", "Together these used 5.3 vCPU-minutes."]}}